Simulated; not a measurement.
{"formula": "YCo2RhSi2", "space_group": "Imma", "property": "surface energy and work function", "of": {"face": "(1 1 0)", "terminations": ["Co, with Y at 0.17 Å beneath it as cut", "Si, with Rh at 0.38 Å beneath it as cut"]}, "method": {"name": "r²SCAN on a slab", "program": "dft", "known_error": "In our r²SCAN tests, work functions were 0.2 eV too low on average and up to 0.7 (37 faces of 16 crystals), and five elements' mean surface energies within 21% of measurement; compounds' are untested."}, "notes": ["The slab has no spin, so any moment that Co would take up at the face is left out.", "The surface stress is rough: in our test on one face of a metal, it went from 0.8 to 1.9 N/m with the mesh and the thickness.", "The slab's two sides differ, so its energy and stress are their means, and any pair of numbers is in the order of the terminations.", "The slab is bare and stoichiometric. A learned potential (PET-OMat) chose its cut and starting positions, from which r²SCAN relaxed it, with its middle held. A reconstruction may have been missed, and no other thickness was tried.", "The remaining notes are on the crystal's structure and ground state.", "r²SCAN puts the magnetic metals Cr, Fe and Co too low in energy beside many of their compounds, so one that has been made can seem unstable, most of all where that element is among its competing phases."], "structure": {"cell": {"a": 6.854, "b": 9.418, "c": 5.237}, "sites": [["Y", "4e", 0, 0.25, 0.7184], ["Co", "8f", 0.2799, 0, 0], ["Rh", "4c", 0.25, 0.25, 0.25], ["Si", "8h", 0, 0.0687, 0.2022]], "relaxed_in": "r²SCAN", "starting_structure": "a calculated one, made by putting other elements into a structure from the Materials Project or the Crystallography Open Database and relaxing it with the learned potential PET-OMat", "slab": {"atoms": 24, "thickness_A": 11.1, "surface_cell": {"a": 5.24, "b": 6.39, "gamma": 65.8}}}, "values": {"mean_surface_energy_J_per_m2": 2.38, "work_function_eV": [3.44, 4.78], "mean_tensile_surface_stress_averaged_over_directions_N_per_m": 1.5, "outer_atoms_move_out_from_slab_middle_A": [{"Co": -0.3}, {"Si": -0.03}]}, "ground_state": {"method": "r²SCAN", "program": "dft", "energy_above_hull_meV_per_atom": 19, "magnetic_order": "none"}, "notes_on_the_results": {"notes": ["The cut breaks 13.1 Co–Si (2.26 to 2.28 Å), 13.1 Y–Co (3.02 to 3.38 Å), 9.8 Y–Si (3.03 to 3.20 Å), 6.6 Co–Rh (2.70 Å), 6.6 Rh–Si (2.43 Å), 6.6 Y–Rh (2.99 to 3.27 Å) and 3.3 Y–Y (3.44 Å) bonds per nm², for the two new faces together.", "Another cut of this face gives 2.37 J/m²."]}, "run_times": {"this_property": ["The learned potential PET-OMat, first guess at the structure, which DFT may not use (12 atoms): 9 s on 4 vCPUs (Intel Xeon).", "The learned potential PET-OMat, screening and relaxations of candidate slabs, 3 runs (at most 112 atoms): from 35 s (1 face) to 6.0 min (12 faces) on 16 vCPUs, summing to 7.8 min.", "r²SCAN relaxation in a fixed cell, 5 runs (cell with vacuum): from 74 s (36 atoms, 42 k-points, 4 steps) to 3.1 min (72 atoms, 24 k-points, 6 steps) on 16 vCPUs (Intel Xeon), summing to 9.4 min.", "r²SCAN single point, 10 runs: from 48 s (12 atoms, 1,188 k-points) to 3.4 min (72 atoms, 48 k-points, cell with vacuum) on 16 vCPUs (Intel Xeon), summing to 18 min.", "Together these used 9.4 vCPU-hours.", "These runs were for 5 cuts of its faces together."]}}